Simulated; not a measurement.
{"material": "amorphous SiO₂/largely crystalline HfO₂ with an oxide layer of Mg", "family": "dipole layers between amorphous silica and largely crystalline hafnia", "design": {"dopant": "Mg", "codopant": null, "share": 50}, "added_cations_1e14_per_cm2": {"Mg": 7.26}, "method": "Learned potentials made this structure. NEP89 quenched the two films, and PET-MAD relaxed them, and then, with every mass set to 25 u, melted the middle of the stack at 5000 K, held it at 3200 K for 4.5 ps, cooled it to 1400 K in 9 ps and then to 100 K, and relaxed it. r²SCAN at 500 eV (PAW, Γ point, dipole correction) then relaxed it for up to 12 steps, towards 0.12 eV/Å. Atoms tagged 0 stayed where the potentials put them, and those tagged 2 moved as one body. A threshold shift is the vacuum step of a blank, which is the same stack with a layer of HfO₂, less this stack's.", "check_against_measurements": "This method missed its check: for six elements, differences between mean shifts were 0.32 V off, where 0.25 was allowed and predicting no change gives 0.44. That supports a large change's direction, and not its size. The other quantities are unchecked.", "limits": "There is no silicon channel, gate metal or fixed charge, and the layer was put at the interface by hand. The potentials have no explicit long-range electrostatics. PET-MAD's energies favour large dipoles more than r²SCAN's do, so it probably exaggerates differences between layers. The slab's free faces can set its gap.", "note": "This is one small glass. Its step scatters by about 0.8 V from glass to glass, so only the mean of many is a prediction. A state's shares are as the DFT code divides it among the atoms, and another division would give other shares.", "caution": "Some of these results are doubtful; see the notes after them.", "zero_of_the_shifts": "The blank only adds HfO₂ to HfO₂, which should shift nothing, yet its vacuum step lies 0.26 ± 0.05 V from that of the stack with no layer, for an unknown cause. So the zero of these shifts is unsure by about that much, and those from the blank were mostly more negative than the measured ones.", "threshold_shift_of_all_cells_V": {"mean": -0.404, "standard_error": 0.085, "cells": 128, "mean_from_the_stack_with_no_layer": -0.139}, "r2SCAN": {"vacuum_step_hafnia_less_silica_eV": -1.273, "slab_gap_eV": 4.554, "highest_filled_state_shares": {"Si": 0.0, "O": 0.95, "Hf": 0.04, "Mg": 0.0}, "lowest_empty_state_shares": {"Si": 0.0, "O": 0.4, "Hf": 0.6, "Mg": 0.0}, "threshold_shift_V": -1.129, "largest_force_left_eV_per_angstrom": 0.081, "dopants": {"Mg": {"effective_coordination_number": 4.34, "oxygen_bond_angstrom": 2.017, "share_of_its_oxygens_on_Si": 0.68, "share_of_its_oxygens_on_Hf": 0.56}}, "Si_O_Si_bridges": 38, "oxygens_on_one_Si": 20, "O_O_bonds": 0}, "structure_from_the_learned_potentials": {"cell_angstrom": [10.5, 10.5, 28.0], "elements": "Si O O O O O Si Si Si O O Si O O O O Si O Si O O Si Si O O O Si O O Si O O Si Si O Si O Si O O Si Si Si O O O O O Si O O O O O O O O O Si O O O Si O Si O Si O O O Si O Hf Hf Hf O O O O O O O O O O O O Hf Hf Hf O O Hf Hf Hf O Hf Hf O Hf Hf O O O O O Hf O O O Hf Hf O Hf O O O Hf O Hf O O O O O O O O Hf O O O O O O Hf Hf Hf O Hf O O O O Mg Mg Mg O Mg Mg O O O Mg Mg O Mg O O O", "tags": "1110001011101001010110000001010001111000110010010101001010110110100101012222112221122111111211222121212111221111211122122111122222122121222111221111111111111111", "positions_angstrom": [[8.096, 3.486, 10.41], [8.792, 4.834, 9.762], [5.475, 0.723, 12.888], [1.648, 9.165, 5.579], [3.771, 7.743, 5.201], [7.476, 1.032, 5.842], [1.532, 1.811, 13.895], [8.667, 5.42, 8.255], [6.924, 3.446, 15.531], [0.613, 1.267, 12.646], [5.392, 6.391, 11.95], [5.131, 8.196, 5.988], [8.596, 0.641, 12.223], [7.151, 5.95, 8.135], [3.136, 3.356, 7.144], [7.122, 6.964, 13.899], [9.757, 3.975, 6.233], [7.444, 2.273, 9.5], [4.71, 3.02, 7.116], [4.352, 4.504, 10.462], [2.009, 4.462, 9.271], [0.182, 9.459, 6.195], [2.316, 7.725, 5.897], [6.136, 0.165, 7.864], [9.752, 8.157, 5.858], [8.655, 4.036, 7.421], [6.038, 0.501, 6.305], [5.573, 0.593, 10.319], [9.465, 2.635, 5.428], [2.957, 5.329, 10.298], [4.958, 1.707, 6.178], [1.26, 6.576, 5.478], [10.224, 6.617, 6.043], [5.248, 10.183, 11.628], [3.838, 9.47, 11.575], [5.451, 4.826, 11.634], [6.204, 2.262, 14.678], [5.891, 5.716, 7.146], [1.317, 1.88, 8.446], [0.708, 3.971, 6.95], [6.087, 1.44, 9.061], [6.356, 8.316, 13.455], [0.189, 0.71, 8.605], [9.818, 6.382, 7.614], [8.348, 3.596, 14.696], [0.458, 9.828, 7.771], [9.933, 0.17, 5.479], [6.87, 4.063, 11.33], [9.016, 1.282, 6.196], [10.01, 5.356, 15.527], [6.062, 6.858, 5.972], [10.378, 0.554, 10.183], [9.345, 1.273, 7.816], [4.539, 5.926, 8.038], [3.313, 6.975, 9.848], [2.402, 7.455, 7.508], [9.67, 3.154, 16.907], [9.585, 5.311, 5.305], [9.905, 1.318, 11.559], [4.796, 8.083, 13.906], [4.741, 8.423, 7.559], [6.102, 4.842, 15.656], [0.718, 8.448, 15.685], [5.104, 2.772, 8.661], [9.842, 3.735, 15.394], [5.697, 9.625, 5.482], [1.774, 3.389, 8.015], [9.362, 2.831, 11.212], [5.662, 4.224, 6.547], [4.885, 4.224, 13.053], [3.788, 7.325, 8.314], [6.411, 9.03, 11.976], [4.368, 4.546, 22.359], [7.868, 9.798, 22.377], [6.117, 1.881, 21.262], [7.868, 0.766, 20.985], [2.599, 7.436, 19.068], [7.783, 10.356, 17.227], [6.119, 8.504, 22.746], [4.368, 3.293, 20.774], [7.871, 8.547, 20.792], [8.273, 7.699, 16.893], [4.472, 7.363, 17.015], [6.115, 5.693, 22.792], [6.114, 0.447, 22.798], [2.615, 2.589, 19.209], [6.112, 2.013, 19.142], [9.808, 5.974, 17.675], [4.239, 8.744, 18.516], [7.502, 0.842, 13.81], [6.248, 7.333, 19.038], [4.368, 0.765, 20.977], [5.964, 5.932, 17.593], [0.771, 3.263, 18.62], [4.367, 9.8, 22.374], [0.867, 0.767, 20.978], [0.867, 4.547, 22.364], [7.949, 3.566, 18.688], [4.37, 8.545, 20.791], [5.936, 0.8, 17.46], [7.866, 4.545, 22.363], [3.238, 5.599, 14.953], [2.617, 0.45, 22.795], [4.336, 2.066, 17.154], [5.965, 9.824, 18.848], [6.129, 4.537, 19.002], [2.619, 7.136, 21.271], [9.614, 3.254, 22.738], [9.456, 2.046, 19.079], [2.564, 9.925, 18.429], [4.427, 3.315, 18.692], [0.916, 8.813, 18.7], [9.62, 8.506, 22.748], [7.899, 8.798, 18.639], [1.277, 4.949, 17.6], [2.232, 8.218, 15.255], [7.868, 6.021, 20.979], [9.617, 1.884, 21.266], [7.056, 9.491, 14.426], [9.619, 7.137, 21.272], [2.619, 5.694, 22.792], [0.334, 9.765, 16.569], [9.694, 9.929, 18.802], [9.647, 7.39, 19.137], [0.796, 7.402, 17.034], [2.619, 3.254, 22.73], [0.863, 3.294, 20.78], [9.618, 0.449, 22.799], [2.618, 1.883, 21.261], [7.867, 3.294, 20.777], [7.13, 2.642, 16.951], [9.617, 5.694, 22.792], [0.869, 6.018, 20.978], [4.052, 5.002, 17.679], [0.868, 8.544, 20.79], [9.713, 0.937, 17.235], [0.867, 9.8, 22.373], [6.118, 7.136, 21.271], [6.116, 3.252, 22.731], [2.729, 6.241, 16.7], [7.93, 5.23, 17.432], [9.686, 4.617, 19.137], [4.369, 6.019, 20.974], [2.618, 8.506, 22.744], [2.756, 0.828, 16.901], [2.813, 4.635, 13.33], [3.815, 7.567, 11.816], [4.497, 10.045, 16.653], [8.719, 6.65, 14.866], [3.686, 9.426, 14.866], [2.444, 5.732, 11.777], [2.722, 2.725, 13.303], [2.291, 0.704, 14.838], [4.606, 2.341, 13.508], [5.223, 5.959, 14.184], [9.964, 8.166, 14.73], [8.56, 9.294, 15.668], [1.059, 1.641, 17.418], [8.924, 0.799, 15.22], [0.536, 2.952, 14.641]]}, "structure_after_r2SCAN": {"cell_angstrom": [10.5, 10.5, 28.0], "elements": "Si O O O O O Si Si Si O O Si O O O O Si O Si O O Si Si O O O Si O O Si O O Si Si O Si O Si O O Si Si Si O O O O O Si O O O O O O O O O Si O O O Si O Si O Si O O O Si O Hf Hf Hf O O O O O O O O O O O O Hf Hf Hf O O Hf Hf Hf O Hf Hf O Hf Hf O O O O O Hf O O O Hf Hf O Hf O O O Hf O Hf O O O O O O O O Hf O O O O O O Hf Hf Hf O Hf O O O O Mg Mg Mg O Mg Mg O O O Mg Mg O Mg O O O", "tags": "1110001011101001010110000001010001111000110010010101001010110110100101012222112221122111111211222121212111221111211122122111122222122121222111221111111111111111", "positions_angstrom": [[8.051, 3.479, 10.406], [8.771, 4.821, 9.765], [5.292, 0.628, 12.82], [1.648, 9.165, 5.579], [3.771, 7.743, 5.201], [7.476, 1.032, 5.842], [1.38, 1.737, 13.838], [8.667, 5.42, 8.255], [6.746, 3.339, 15.44], [0.461, 1.142, 12.627], [5.261, 6.331, 11.915], [5.131, 8.196, 5.988], [8.434, 0.592, 12.121], [7.151, 5.95, 8.135], [3.136, 3.356, 7.144], [6.91, 6.899, 13.865], [9.757, 3.975, 6.233], [7.428, 2.249, 9.499], [4.71, 3.02, 7.116], [4.262, 4.459, 10.418], [1.946, 4.467, 9.25], [0.182, 9.459, 6.195], [2.316, 7.725, 5.897], [6.136, 0.165, 7.864], [9.752, 8.157, 5.858], [8.655, 4.036, 7.421], [6.038, 0.501, 6.305], [5.509, 0.58, 10.28], [9.465, 2.635, 5.428], [2.895, 5.326, 10.269], [4.958, 1.707, 6.178], [1.26, 6.576, 5.478], [10.224, 6.617, 6.043], [5.114, 10.12, 11.529], [3.706, 9.418, 11.395], [5.351, 4.768, 11.597], [6.016, 2.149, 14.607], [5.891, 5.716, 7.146], [1.317, 1.88, 8.446], [0.708, 3.971, 6.95], [6.068, 1.43, 9.053], [6.173, 8.247, 13.371], [0.189, 0.71, 8.605], [9.818, 6.382, 7.614], [8.164, 3.476, 14.588], [0.458, 9.828, 7.771], [9.933, 0.17, 5.479], [6.796, 4.05, 11.294], [9.016, 1.282, 6.196], [9.814, 5.254, 15.418], [6.062, 6.858, 5.972], [10.322, 0.533, 10.163], [9.345, 1.273, 7.816], [4.539, 5.926, 8.038], [3.279, 6.952, 9.828], [2.402, 7.455, 7.508], [9.495, 3.062, 16.8], [9.585, 5.311, 5.305], [9.779, 1.263, 11.526], [4.596, 8.048, 13.786], [4.741, 8.423, 7.559], [5.933, 4.734, 15.574], [0.53, 8.341, 15.571], [5.104, 2.772, 8.661], [9.656, 3.636, 15.288], [5.697, 9.625, 5.482], [1.774, 3.389, 8.015], [9.302, 2.81, 11.225], [5.662, 4.224, 6.547], [4.758, 4.133, 12.988], [3.788, 7.325, 8.314], [6.261, 8.953, 11.888], [4.178, 4.425, 22.239], [7.678, 9.678, 22.257], [5.928, 1.761, 21.142], [7.678, 0.646, 20.865], [2.415, 7.313, 18.926], [7.605, 10.246, 17.122], [5.93, 8.383, 22.627], [4.179, 3.172, 20.654], [7.682, 8.427, 20.672], [8.115, 7.601, 16.782], [4.308, 7.256, 16.904], [5.926, 5.572, 22.672], [5.925, 0.326, 22.678], [2.434, 2.458, 19.078], [5.916, 1.892, 19.026], [9.624, 5.859, 17.566], [4.061, 8.637, 18.402], [7.327, 0.767, 13.711], [6.065, 7.224, 18.932], [4.178, 0.645, 20.857], [5.781, 5.818, 17.5], [0.59, 3.152, 18.504], [4.177, 9.679, 22.254], [0.678, 0.646, 20.858], [0.678, 4.426, 22.245], [7.769, 3.475, 18.59], [4.18, 8.424, 20.671], [5.769, 0.689, 17.353], [7.676, 4.425, 22.243], [3.08, 5.518, 14.878], [2.428, 0.329, 22.675], [4.181, 1.976, 17.021], [5.781, 9.717, 18.74], [5.94, 4.422, 18.895], [2.43, 7.015, 21.152], [9.424, 3.133, 22.618], [9.264, 1.941, 18.959], [2.367, 9.813, 18.335], [4.243, 3.2, 18.573], [0.716, 8.706, 18.586], [9.431, 8.385, 22.628], [7.721, 8.685, 18.522], [1.095, 4.834, 17.489], [2.05, 8.153, 15.149], [7.678, 5.9, 20.859], [9.427, 1.764, 21.146], [6.876, 9.42, 14.335], [9.429, 7.016, 21.153], [2.43, 5.574, 22.672], [0.097, 9.638, 16.462], [9.51, 9.826, 18.713], [9.468, 7.278, 19.022], [0.614, 7.29, 16.909], [2.429, 3.133, 22.61], [0.673, 3.173, 20.661], [9.429, 0.328, 22.679], [2.428, 1.762, 21.141], [7.677, 3.173, 20.657], [6.97, 2.544, 16.857], [9.428, 5.573, 22.673], [0.68, 5.898, 20.858], [3.864, 4.89, 17.575], [0.678, 8.424, 20.671], [9.518, 0.838, 17.133], [0.678, 9.68, 22.253], [5.929, 7.016, 21.151], [5.927, 3.131, 22.612], [2.55, 6.138, 16.632], [7.748, 5.135, 17.344], [9.51, 4.507, 19.03], [4.179, 5.898, 20.854], [2.428, 8.386, 22.625], [2.586, 0.751, 16.838], [2.643, 4.566, 13.26], [3.683, 7.536, 11.801], [4.304, 9.94, 16.578], [8.539, 6.561, 14.759], [3.504, 9.37, 14.805], [2.347, 5.718, 11.733], [2.547, 2.655, 13.206], [2.158, 0.644, 14.774], [4.424, 2.251, 13.431], [5.042, 5.884, 14.132], [9.79, 8.058, 14.599], [8.404, 9.201, 15.553], [0.865, 1.522, 17.31], [8.732, 0.718, 15.116], [0.375, 2.878, 14.554]]}, "notes_on_the_results": {"known_limit": "The melt's height was fixed by an assumed volume for each oxide, mostly near its crystal's, so the added thickness largely repeats that input, and says little about which volumes suit a glass. Also, the blank's own HfO₂ opens about two Si–O–Si bridges a cell, and leaves about four more oxygens on one Si, so a gain in bridges against the blank needn't mean that a layer makes any. "}, "run_times": ["melt and quench of 2 cells with the learned potential PET-MAD, 64 runs (160 atoms): 1,959 to 4,689 s each on 4 vCPUs (AMD EPYC, Intel Xeon).", "r²SCAN relaxation, 128 runs (160 atoms): 95 to 532 s each on 16 vCPUs (AMD EPYC, Intel Xeon).", "HSE06 single point, 4 runs (160 atoms): 400 to 609 s each on 16 vCPUs (AMD EPYC, Intel Xeon)."]}